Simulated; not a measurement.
{"formula": "Pr2Te4O11", "space_group": "C2/c", "property": "an insulator's quasiparticle gap, as photoemission measures it", "method": {"name": "G₀W₀, starting from the crystal as relaxed in r²SCAN", "program": "dft", "settings": {"start": "PBE"}, "as_run": ["G₀W₀ from PBE, by the DFT code, on the structure that r²SCAN relaxed in the DFT code, with the screening's full dependence on frequency and without spin–orbit coupling or phonons."], "by_quantity": ["band gap, least direct gap: G₀W₀ from PBE"], "in_general": "One step of many-body perturbation theory corrects a starting functional's band edges for screened exchange and correlation. Excitons, phonons and spin–orbit coupling, which usually lower absorption edges, are left out. Started from r²SCAN it averaged 0.1 eV above 24 simple solids' measured gaps, and started from HSE06 0.3, scattering by 0.2. From r²SCAN, shallow filled d levels left gaps too narrow, by 1.4 eV in CuCl and 0.5 in ZnO, probably partly because our basis is incomplete. The DFT code calculates the quasiparticle levels. Our own scripts extrapolate them in plane waves and k-points, interpolate the corrections onto the crystal's denser bands, and for heavy atoms may estimate spin–orbit coupling from its effect in r²SCAN.", "caveats": ["One step of GW depends on its start. From PBE it usually leaves gaps too narrow, most with shallow filled d levels, or where it more than doubles PBE's gap.", "Our PAW files hold the 4f electrons of Pr in the core, as those of a trivalent ion, so its 4f moments and levels are left out unless a method treats that shell by name."]}, "notes": ["G₀W₀ from PBE, by the DFT code, on the structure that r²SCAN relaxed in the DFT code, with the screening's full dependence on frequency and without spin–orbit coupling or phonons.", "The 4f electrons of Pr are held in the core, so this is the gap between the other bands, and any 4f level inside it is missed. There is no harder PAW file with that core, so every run has the usual one for Pr. Spin–orbit coupling on Te can narrow the gap by tenths of an eV or more where its p or d states form a band edge, above all a degenerate one, and any change that the coupling has been found to make in this crystal's gap by another method is a guide to how much."], "caution": "Some of these results are doubtful; see the notes after them.", "structure": {"cell": {"a": 12.756, "b": 5.283, "c": 16.475, "beta": 105.44}, "sites": [["Pr", "8f", 0.1178, 0.2449, 0.0375], ["Te", "8f", 0.1184, 0.2261, 0.7011], ["Te", "8f", 0.1319, 0.2205, 0.3727], ["O", "4e", 0, 0.6522, 0.25], ["O", "8f", 0.0255, 0.0953, 0.6008], ["O", "8f", 0.0734, 0.3765, 0.4531], ["O", "8f", 0.1456, 0.45, 0.1716], ["O", "8f", 0.2073, 0.0389, 0.9421], ["O", "8f", 0.2515, 0.4312, 0.3727]], "relaxed_in": "r²SCAN", "starting_structure": "a measured one from the Crystallography Open Database"}, "values": {"band_gap_by_G₀W₀_from_PBE_in_eV": 5.12, "least_direct_gap_by_G₀W₀_from_PBE_in_eV": 5.3, "excess_of_the_least_direct_gap_over_the_band_gap_by_G₀W₀_from_PBE_in_eV": 0.18}, "notes_on_the_results": {"notes": ["Band gap by G₀W₀: 5.12 eV, indirect, from Γ to a point near k = (0, 0.57, 0). The least direct gap is 5.30 eV, at a point near k = (1, 0.34, 0). Here k is in the reciprocal axes of the conventional cell.", "In PBE, G₀W₀'s two edge states lie 3.42 eV apart. With bare exact exchange in place of PBE's exchange and correlation they would lie 11.8 eV apart, so screening takes back 6.6 eV. The quasiparticles' weights Z are 0.76 at the top and 0.81 at the bottom.", "Convergence: 12 k-points, with the screening and the empty bands cut off at 100 eV, give an unconverged 4.79 eV. Extrapolating the mesh, from 5 and 12 points, changes that by 0.00 eV. Extrapolating the basis, by runs with harder PAW files and cutoffs of up to 260 eV on a coarser mesh, and by a remainder that is fitted to higher cutoffs in small cells, changes it by +0.34 eV. An edge lies between the mesh's points, where the correction is interpolated. The numerical error is about ±0.08 eV, mostly from the basis."], "on_the_method": {"caveats": ["An edge lies between the mesh's points, where the correction is interpolated. The numerical error is about ±0.08 eV, mostly from the basis."], "uncertainty_of_the_calculation": {"band gap": "0.08 eV"}}}, "run_times": {"this_calculation": ["G₀W₀@PBE quasiparticle energies with their ground state, 2 runs (34 atoms): 3.8 min (3 k-points, 1,459 bands, 105 eV screening cutoff) and 4.8 min (5 k-points, 1,367 bands, 100 eV screening cutoff) on 16 vCPUs (AMD EPYC).", "G₀W₀@PBE quasiparticle energies with their ground state, 3 runs (34 atoms): from 4.4 min (3 k-points, 2,727 bands, 165 eV screening cutoff) to 25 min (3 k-points, 5,245 bands, 260 eV screening cutoff) on 60 vCPUs (AMD EPYC), summing to 42 min.", "G₀W₀@PBE quasiparticle energies with their ground state (34 atoms, 3 k-points, 1,367 bands, 100 eV screening cutoff): 5.0 min on 4 vCPUs (AMD EPYC).", "r²SCAN single point with band energies (34 atoms, 25 k-points, bands at 3 k-points): 5 s on 16 vCPUs (AMD EPYC).", "Together these used 45 vCPU-hours."]}}